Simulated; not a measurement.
{"formula": "CuNiInF6", "space_group": "P-31c", "property": "phonon spectrum", "method": {"name": "harmonic phonons by finite displacements in r²SCAN+U", "program": "The DFT code for the forces and phonopy 4.13 for the interpolation, with our own scripts for the force constants and sums", "known_error": "In our tests on crystals that r²SCAN makes magnetic metals, the highest optical frequency at Γ, without any longitudinal shift, was typically 4% from the measured one and at worst 19% (12 crystals), but it gave a stable ferromagnet (hcp Co) a large imaginary mode in two programs."}, "notes": ["The force constants are from frozen waves at 4 distinct wavevectors, on a superlattice that is at least 10 Å across. The softest waves were calculated again with more k-points.", "The electrons are smeared by 0.15 eV, which weakens any anomaly that comes from the Fermi surface.", "The sums over the modes are given whether or not the crystal survives to each temperature, and leave out anharmonicity, thermal expansion, the electrons' part and the spins' part.", "The k-points can move a metal's low modes far: in our tests a denser mesh raised one by half in one metal, and made a large imaginary one real in another.", "An instability that the Fermi surface causes between the calculated wavevectors could be missed, as could a weak one to a uniform strain.", "The Debye temperature is that of a Debye spectrum with the same mean frequency, and can lie far from the usual one, which rests on the sound waves.", "The dispersion's lines are in the reciprocal axes of the conventional cell, and run from Γ up to the wave that doubles the primitive cell. A point with * is interpolated, which is least sure for the lowest branches, and can make a real mode imaginary.", "The remaining notes are on the crystal's structure and ground state.", "r²SCAN+U can choose the wrong magnetic order, or give one to a crystal that really has none."], "caution": "Some of these results are doubtful; see the notes after them.", "structure": {"cell": {"a": 5.399, "c": 9.032}, "sites": [["Cu", "2b", 0, 0, 0], ["Ni", "2c", "1/3", "2/3", 0.25], ["In", "2d", "2/3", "1/3", 0.25], ["F", "12i", 0.0114, 0.3552, 0.1313]], "relaxed_in": "r²SCAN+U (U = 2.4 eV on Ni)", "starting_structure": "a calculated one from the Alexandria database"}, "values": {"has_imaginary_modes": null, "highest_frequency_cm-1": 450, "optical_frequencies_at_gamma_cm-1": [17, 17, 79, 82, 96, 96, 107, 112, 112, 123, 123, 126, 126, 160, 160, 176, 186, 186, 193, 193, 202, 203, 228, 228, 229, 235, 235, 258, 258, 292, 292, 330, 330, 351, 353, 353, 358, 358, 364, 364, 364, 381, 395, 396, 415, 415, 425, 432, 432, 436, 436], "frequencies_at_zone_boundary_cm-1": {"A": [16, 16, 16, 16, 58, 58, 103, 103, 108, 108, 111, 111, 111, 111, 138, 138, 138, 138, 183, 183, 194, 194, 194, 194, 221, 221, 230, 230, 230, 230, 279, 279, 279, 279, 335, 335, 335, 335, 359, 359, 364, 364, 364, 364, 383, 383, 414, 414, 427, 427, 427, 427, 431, 431], "M": [37, 45, 53, 60, 80, 81, 83, 90, 97, 100, 102, 124, 126, 127, 141, 144, 145, 150, 157, 158, 158, 178, 189, 191, 204, 210, 230, 234, 239, 252, 277, 286, 296, 296, 333, 334, 342, 352, 352, 360, 369, 370, 381, 384, 388, 395, 396, 405, 427, 429, 430, 434, 444, 450], "L": [49, 49, 56, 56, 79, 79, 86, 86, 97, 97, 109, 109, 130, 130, 136, 136, 154, 154, 160, 160, 171, 171, 184, 184, 206, 206, 236, 236, 243, 243, 279, 279, 303, 303, 331, 331, 346, 346, 356, 356, 365, 365, 389, 389, 392, 392, 400, 400, 422, 422, 435, 435, 447, 447]}, "dispersion_cm-1": {"(ζ, 0, 0)": {"ζ = 0": [0, 0, 0, 17, 17, 79, 82, 96, 96, 107, 112, 112, 123, 123, 126, 126, 160, 160, 176, 186, 186, 193, 193, 202, 203, 228, 228, 229, 235, 235, 258, 258, 292, 292, 330, 330, 351, 353, 353, 358, 358, 364, 364, 364, 381, 395, 396, 415, 415, 425, 432, 432, 436, 436], "ζ = 1/4*": [19, 39, 46, 58, 65, 84, 84, 92, 97, 101, 110, 111, 115, 119, 126, 132, 157, 158, 160, 171, 178, 192, 192, 196, 203, 214, 230, 231, 237, 244, 272, 278, 293, 294, 333, 336, 337, 344, 344, 358, 371, 371, 374, 377, 385, 393, 396, 419, 422, 426, 428, 433, 436, 441], "ζ = 1/2": [37, 45, 53, 60, 80, 81, 83, 90, 97, 100, 102, 124, 126, 127, 141, 144, 145, 150, 157, 158, 158, 178, 189, 191, 204, 210, 230, 234, 239, 252, 277, 286, 296, 296, 333, 334, 342, 352, 352, 360, 369, 370, 381, 384, 388, 395, 396, 405, 427, 429, 430, 434, 444, 450]}, "(ζ, ζ, 0)": {"ζ = 0": [0, 0, 0, 17, 17, 79, 82, 96, 96, 107, 112, 112, 123, 123, 126, 126, 160, 160, 176, 186, 186, 193, 193, 202, 203, 228, 228, 229, 235, 235, 258, 258, 292, 292, 330, 330, 351, 353, 353, 358, 358, 364, 364, 364, 381, 395, 396, 415, 415, 425, 432, 432, 436, 436], "ζ = 1/3*": [54, 54, 77, 77, 77, 80, 87, 87, 91, 100, 108, 108, 120, 128, 128, 136, 136, 149, 154, 154, 184, 184, 195, 202, 203, 203, 220, 220, 239, 256, 284, 284, 290, 292, 339, 339, 355, 358, 358, 361, 374, 375, 375, 375, 380, 380, 399, 399, 431, 431, 434, 444, 445, 445], "ζ = 1/2": [37, 45, 53, 60, 80, 81, 83, 90, 97, 100, 102, 124, 126, 127, 141, 144, 145, 150, 157, 158, 158, 178, 189, 191, 204, 210, 230, 234, 239, 252, 277, 286, 296, 296, 333, 334, 342, 352, 352, 360, 369, 370, 381, 384, 388, 395, 396, 405, 427, 429, 430, 434, 444, 450]}, "(0, 0, ζ)": {"ζ = 0": [0, 0, 0, 17, 17, 79, 82, 96, 96, 107, 112, 112, 123, 123, 126, 126, 160, 160, 176, 186, 186, 193, 193, 202, 203, 228, 228, 229, 235, 235, 258, 258, 292, 292, 330, 330, 351, 353, 353, 358, 358, 364, 364, 364, 381, 395, 396, 415, 415, 425, 432, 432, 436, 436], "ζ = 1/4*": [9, 9, 18, 18, 31, 76, 91, 101, 101, 102, 110, 114, 119, 119, 129, 129, 152, 152, 177, 190, 190, 192, 194, 194, 212, 227, 228, 228, 233, 233, 265, 265, 289, 289, 331, 331, 344, 344, 354, 361, 361, 363, 364, 364, 381, 388, 404, 419, 419, 424, 427, 433, 433, 434], "ζ = 1/2": [16, 16, 16, 16, 58, 58, 103, 103, 108, 108, 111, 111, 111, 111, 138, 138, 138, 138, 183, 183, 194, 194, 194, 194, 221, 221, 230, 230, 230, 230, 279, 279, 279, 279, 335, 335, 335, 335, 359, 359, 364, 364, 364, 364, 383, 383, 414, 414, 427, 427, 427, 427, 431, 431]}}, "density_of_states": {"bin_width_cm-1": 25, "percent_of_modes": [0, 4, 4, 9, 8, 6, 7, 6, 5, 6, 2, 6, 0, 7, 8, 8, 4, 9, 0]}, "mean_frequency_cm-1": 242, "mean_frequency_by_element_cm-1": {"Cu": 105, "Ni": 227, "In": 168, "F": 280}, "debye_temperature_of_the_mean_frequency_K": 465, "widest_gap_cm-1": 26, "branch_groups": [{"branches": 34, "range_cm-1": [0, 304], "kinetic_energy_percent": {"F": 57, "Cu": 18, "In": 14, "Ni": 11}}, {"branches": 20, "range_cm-1": [330, 450], "kinetic_energy_percent": {"F": 83, "Ni": 11}}], "zero_point_energy_meV_per_atom": 45.0, "vibrational_free_energy_meV_per_atom": {"50 K": 45, "100 K": 42, "200 K": 27, "298 K": 3, "600 K": -111, "1000 K": -320}, "vibrational_entropy_J_per_K_mol_atoms": {"50 K": 3.0, "100 K": 8.6, "200 K": 19.3, "298 K": 27.5, "600 K": 43.7, "1000 K": 56.1}, "isochoric_heat_capacity_J_per_K_mol_atoms": {"50 K": 5.3, "100 K": 11.5, "200 K": 18.9, "298 K": 21.8, "600 K": 24.1, "1000 K": 24.6}, "isochoric_specific_heat_at_298_K_J_per_g_K": 0.559, "mean_on_site_force_constant_N_per_m": {"Cu": 47, "Ni": 228, "In": 312, "F": 103}, "rms_displacement_along_one_axis_at_298_K_Å": null, "rms_displacement_along_one_axis_at_0_K_Å": null, "rms_displacement_by_axis_at_298_K_Å": null}, "ground_state": {"method": "r²SCAN+U", "program": "dft", "energy_above_hull_meV_per_atom": 136, "magnetic_order": "antiferromagnetic", "kind_of_order_is_decided_in_this_method": false}, "notes_on_the_results": {"notes": ["The zone's boundary is listed only where a wave doubles the cell. The softest mode there has 36% of its kinetic energy on F, 34% on In, 18% on Ni and 11% on Cu, and moves the atoms mostly perpendicular to c.", "A mode at Γ or on the zone's boundary is too soft, beside the calculation's noise, to be sure of its frequency or that it's real, so the displacements are unsettled and may be far off, and the sums at 50 to 200 K are less sure than the rest.", "It's calculated as a metal, without LO–TO splitting, so if the real crystal has a gap, the top of each band of modes may be too low.", "The forces are those of its calculated antiferromagnetic order at 0 K.", "The remaining notes are on the crystal's structure and ground state.", "The magnetic order is undecided, since the lowest states are too close to rank with confidence.", "The crystal comes out as a metal with its U, which suits insulators: a U favours moments, and an order of charges or orbitals that would open a gap can be missed."]}, "run_times": {"this_property": ["r²SCAN+U single point, 70 runs (spin-polarised): from 21 s (18 atoms, 192 k-points) to 9.1 min (36 atoms, 216 k-points) on 16 vCPUs, summing to 3.8 h.", "phonopy, phonon spectrum and thermal properties from given force constants (18 atoms): 4 s on 4 vCPUs (Intel Xeon).", "phonopy, phonon density of states from given force constants (18 atoms): 3 s on 4 vCPUs (Intel Xeon).", "phonopy, phonon dispersion from given force constants (18 atoms): 3 s on 4 vCPUs (Intel Xeon).", "Together these used 61 vCPU-hours."]}}